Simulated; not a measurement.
{"formula": "YSiO2N", "space_group": "Cmcm", "property": "phonon spectrum", "method": {"name": "harmonic phonons by finite displacements in r²SCAN", "program": "Our DFT code for the forces and phonopy 4.13 for the interpolation, with our own scripts for the force constants and sums", "known_error": "In our tests of r²SCAN, 11 of 136 crystals with a measured structure had an imaginary mode, and in 7 crystals whose lowest mode was at 20i to 73i cm⁻¹, VASP's lay within 9 cm⁻¹ of it."}, "notes": ["The force constants are from frozen waves at 6 distinct wavevectors, on a superlattice that is at least 13 Å across.", "The LO–TO splitting is from Born charges and ε∞ found by perturbation theory in our DFT code with r²SCAN.", "The optical frequencies at Γ are without the shift of the longitudinal modes.", "The zone's boundary is listed only where a wave doubles the cell.", "The dispersion's lines are in the reciprocal axes of the conventional cell, and run from Γ up to the wave that doubles the primitive cell. A point with * is interpolated, which is least sure for the lowest branches, and can make a real mode imaginary. At ζ = 0 the longitudinal modes have their shift for that direction.", "A negative frequency is an imaginary one.", "Wavevectors q are in the reciprocal axes of the conventional cell.", "The remaining notes are on the crystal's structure and ground state.", "The gap in r²SCAN is typically 20 to 30% too narrow, by our tests."], "caution": "Some of these results are doubtful; see the notes after them.", "structure": {"cell": {"a": 12.176, "b": 6.983, "c": 9.139}, "sites": [["Y", "4a", 0, 0, 0], ["Y", "8e", 0.3253, 0, 0], ["Si", "4c", 0, 0.4146, 0.25], ["Si", "8g", 0.1228, 0.7866, 0.25], ["O", "8f", 0, 0.3027, 0.0913], ["O", "16h", 0.1801, 0.155, 0.5945], ["N", "4c", 0, 0.9009, 0.25], ["N", "8g", 0.1186, 0.5437, 0.25]], "relaxed_in": "r²SCAN", "starting_structure": "a calculated one from the Open Quantum Materials Database"}, "values": {"has_imaginary_modes": true, "most_imaginary_frequency_cm-1": -22, "most_imaginary_at": "q = (0, 0, 1/2)", "highest_frequency_cm-1": 1103, "optical_frequencies_at_gamma_cm-1": [40, 51, 68, 87, 95, 113, 131, 132, 142, 142, 162, 164, 165, 166, 172, 172, 188, 198, 199, 201, 214, 217, 218, 227, 238, 240, 245, 255, 258, 260, 294, 298, 304, 323, 337, 339, 341, 343, 355, 355, 357, 372, 384, 391, 400, 405, 407, 407, 413, 419, 425, 432, 451, 491, 492, 528, 529, 539, 544, 603, 607, 608, 654, 661, 662, 753, 755, 763, 763, 834, 862, 863, 889, 892, 895, 916, 916, 920, 936, 945, 1025, 1025, 1026, 1047, 1048, 1057, 1057], "highest_longitudinal_frequency_at_gamma_cm-1": 1103, "frequencies_at_zone_boundary_cm-1": {"q = (0, 0, 1/2)": [-22, -22, 83, 83, 90, 90, 98, 98, 125, 125, 132, 132, 145, 145, 151, 151, 152, 152, 169, 169, 197, 197, 202, 202, 213, 213, 244, 244, 254, 254, 265, 265, 271, 271, 314, 314, 332, 332, 343, 343, 350, 350, 378, 378, 381, 381, 387, 387, 406, 406, 416, 416, 433, 433, 433, 433, 490, 490, 528, 528, 576, 576, 576, 576, 654, 654, 661, 661, 759, 759, 760, 760, 850, 850, 876, 876, 892, 892, 923, 923, 942, 942, 1020, 1020, 1025, 1025, 1048, 1048, 1057, 1057], "q = (1/2, 1/2, 0)": [13, 51, 88, 90, 105, 107, 110, 111, 116, 120, 136, 148, 149, 152, 156, 166, 167, 171, 179, 180, 184, 193, 201, 210, 216, 217, 220, 228, 239, 245, 260, 267, 280, 289, 299, 300, 303, 321, 325, 329, 333, 334, 365, 370, 385, 390, 396, 400, 425, 429, 430, 435, 435, 441, 444, 456, 474, 478, 523, 527, 545, 557, 559, 591, 646, 654, 659, 665, 759, 763, 772, 790, 824, 853, 865, 893, 899, 912, 913, 923, 923, 927, 979, 984, 1025, 1026, 1055, 1060, 1070, 1085], "q = (1/2, 1/2, 1/2)": [41, 41, 77, 77, 97, 97, 113, 113, 131, 131, 136, 136, 152, 152, 154, 154, 161, 161, 184, 184, 196, 196, 210, 210, 218, 218, 243, 243, 249, 249, 259, 259, 267, 267, 295, 295, 307, 307, 326, 326, 336, 336, 362, 362, 385, 385, 392, 392, 420, 420, 438, 438, 445, 445, 454, 454, 476, 476, 524, 524, 568, 568, 573, 573, 643, 643, 662, 662, 768, 768, 780, 780, 832, 832, 866, 866, 894, 894, 930, 930, 960, 960, 962, 962, 1025, 1025, 1059, 1059, 1075, 1075], "q = (1, 0, 1/2)": [44, 44, 90, 90, 109, 109, 110, 110, 119, 119, 138, 138, 144, 144, 162, 162, 165, 165, 181, 181, 185, 185, 205, 205, 212, 212, 248, 248, 251, 251, 251, 251, 266, 266, 312, 312, 312, 312, 316, 316, 345, 345, 366, 366, 384, 384, 388, 388, 421, 421, 442, 442, 443, 443, 448, 448, 476, 476, 524, 524, 564, 564, 573, 573, 648, 648, 662, 662, 766, 766, 774, 774, 846, 846, 852, 852, 902, 902, 937, 937, 946, 946, 967, 967, 1025, 1025, 1052, 1052, 1082, 1082], "q = (1, 0, 0)": [60, 61, 65, 67, 77, 93, 99, 113, 124, 126, 127, 146, 149, 154, 160, 163, 167, 170, 186, 187, 199, 202, 207, 209, 212, 214, 223, 225, 227, 240, 251, 282, 283, 296, 296, 300, 300, 312, 323, 330, 339, 345, 352, 377, 385, 389, 393, 403, 418, 419, 422, 438, 441, 444, 453, 460, 474, 479, 524, 528, 540, 544, 588, 602, 608, 657, 667, 669, 750, 757, 771, 797, 837, 839, 869, 891, 892, 903, 912, 928, 939, 941, 954, 997, 1025, 1026, 1052, 1054, 1064, 1100]}, "dispersion_cm-1": {"(ζ, 0, 0)": {"ζ = 0": [0, 0, 0, 40, 68, 75, 87, 95, 113, 131, 132, 142, 162, 164, 165, 166, 167, 172, 172, 188, 198, 199, 201, 217, 218, 227, 238, 240, 245, 255, 258, 260, 276, 294, 298, 304, 323, 337, 339, 341, 343, 355, 357, 357, 372, 384, 399, 400, 405, 407, 407, 413, 425, 432, 451, 454, 491, 495, 528, 529, 539, 544, 603, 607, 608, 654, 661, 662, 753, 755, 763, 813, 834, 862, 863, 889, 895, 916, 916, 920, 923, 936, 945, 1025, 1026, 1026, 1047, 1048, 1057, 1103], "ζ = 1/2*": [48, 51, 51, 63, 82, 85, 101, 106, 109, 125, 128, 134, 144, 156, 163, 165, 165, 170, 178, 184, 199, 202, 202, 215, 226, 227, 230, 232, 234, 247, 257, 264, 272, 295, 302, 308, 318, 323, 328, 329, 337, 349, 354, 377, 383, 384, 394, 398, 411, 412, 415, 428, 432, 443, 453, 455, 483, 486, 525, 529, 538, 545, 594, 606, 607, 655, 664, 666, 753, 755, 766, 805, 835, 851, 866, 890, 900, 901, 914, 924, 936, 938, 948, 1013, 1025, 1026, 1049, 1051, 1061, 1102], "ζ = 1": [60, 61, 65, 67, 77, 93, 99, 113, 124, 126, 127, 146, 149, 154, 160, 163, 167, 170, 186, 187, 199, 202, 207, 209, 212, 214, 223, 225, 227, 240, 251, 282, 283, 296, 296, 300, 300, 312, 323, 330, 339, 345, 352, 377, 385, 389, 393, 403, 418, 419, 422, 438, 441, 444, 453, 460, 474, 479, 524, 528, 540, 544, 588, 602, 608, 657, 667, 669, 750, 757, 771, 797, 837, 839, 869, 891, 892, 903, 912, 928, 939, 941, 954, 997, 1025, 1026, 1052, 1054, 1064, 1100]}, "(0, ζ, 0)": {"ζ = 0": [0, 0, 0, 40, 51, 68, 87, 95, 113, 131, 132, 142, 162, 162, 165, 166, 172, 172, 172, 188, 199, 201, 214, 217, 218, 227, 238, 240, 245, 250, 255, 258, 260, 298, 304, 313, 323, 337, 339, 341, 343, 355, 355, 357, 374, 384, 391, 400, 405, 407, 413, 419, 425, 432, 451, 451, 491, 492, 529, 529, 539, 544, 603, 607, 608, 654, 661, 662, 755, 763, 763, 801, 862, 863, 868, 889, 892, 897, 916, 916, 920, 936, 945, 1025, 1025, 1026, 1048, 1057, 1057, 1095], "ζ = 1/2*": [23, 43, 78, 87, 89, 91, 112, 115, 126, 137, 140, 143, 151, 155, 156, 162, 165, 174, 177, 183, 191, 200, 201, 201, 210, 219, 232, 235, 236, 239, 260, 269, 281, 288, 297, 302, 310, 311, 325, 331, 333, 335, 347, 379, 387, 388, 390, 413, 425, 430, 431, 431, 434, 442, 445, 453, 472, 478, 522, 529, 548, 554, 560, 592, 645, 654, 659, 665, 758, 764, 773, 789, 826, 855, 865, 897, 899, 902, 913, 919, 927, 932, 975, 988, 1024, 1026, 1058, 1061, 1071, 1082], "ζ = 1": [60, 61, 65, 67, 77, 93, 99, 113, 124, 126, 127, 146, 149, 154, 160, 163, 167, 170, 186, 187, 199, 202, 207, 209, 212, 214, 223, 225, 227, 240, 251, 282, 283, 296, 296, 300, 300, 312, 323, 330, 339, 345, 352, 377, 385, 389, 393, 403, 418, 419, 422, 438, 441, 444, 453, 460, 474, 479, 524, 528, 540, 544, 588, 602, 608, 657, 667, 669, 750, 757, 771, 797, 837, 839, 869, 891, 892, 903, 912, 928, 939, 941, 954, 997, 1025, 1026, 1052, 1054, 1064, 1100]}, "(0, 0, ζ)": {"ζ = 0": [0, 0, 0, 40, 51, 68, 87, 95, 113, 131, 132, 142, 142, 162, 164, 165, 166, 172, 172, 194, 198, 199, 201, 214, 217, 218, 227, 238, 240, 245, 255, 258, 272, 294, 298, 304, 337, 339, 341, 343, 355, 355, 357, 372, 384, 391, 400, 401, 407, 407, 413, 413, 419, 425, 432, 451, 491, 492, 528, 529, 539, 544, 603, 608, 654, 654, 661, 662, 753, 755, 763, 763, 834, 862, 863, 892, 895, 905, 916, 920, 936, 945, 1015, 1025, 1025, 1026, 1047, 1048, 1057, 1057], "ζ = 1/4*": [23, 26, 46, 58, 74, 85, 87, 98, 109, 123, 124, 143, 144, 151, 154, 160, 164, 167, 171, 198, 199, 199, 199, 204, 210, 225, 227, 234, 249, 249, 256, 268, 271, 279, 308, 313, 330, 340, 340, 342, 350, 354, 369, 375, 380, 386, 392, 398, 406, 408, 414, 416, 419, 428, 434, 446, 491, 491, 528, 529, 551, 554, 595, 599, 654, 654, 661, 662, 755, 757, 762, 762, 839, 859, 867, 887, 893, 898, 921, 922, 938, 944, 1016, 1024, 1025, 1025, 1047, 1048, 1057, 1057], "ζ = 1/2": [-22, -22, 83, 83, 90, 90, 98, 98, 125, 125, 132, 132, 145, 145, 151, 151, 152, 152, 169, 169, 197, 197, 202, 202, 213, 213, 244, 244, 254, 254, 265, 265, 271, 271, 314, 314, 332, 332, 343, 343, 350, 350, 378, 378, 381, 381, 387, 387, 406, 406, 416, 416, 433, 433, 433, 433, 490, 490, 528, 528, 576, 576, 576, 576, 654, 654, 661, 661, 759, 759, 760, 760, 850, 850, 876, 876, 892, 892, 923, 923, 942, 942, 1020, 1020, 1025, 1025, 1048, 1048, 1057, 1057]}}, "density_of_states": {"bin_width_cm-1": 100, "percent_of_modes": [7, 18, 15, 14, 11, 7, 5, 4, 6, 7, 7, 0], "percent_imaginary": "<0.1"}, "mean_frequency_cm-1": null, "zero_point_energy_meV_per_atom": null, "vibrational_entropy_J_per_K_mol_atoms": null, "isochoric_heat_capacity_J_per_K_mol_atoms": null}, "ground_state": {"method": "r²SCAN", "program": "our DFT code", "energy_above_hull_meV_per_atom": 3, "magnetic_order": "none"}, "notes_on_the_results": {"notes": ["There are imaginary modes at 1 of the 6 wavevectors that were calculated. The lowest calculated mode is 22i cm⁻¹ at q = (0, 0, 1/2). It has 61% of its kinetic energy on Y and 29% on O. Y moves furthest. So the crystal would probably distort at 0 K, unless zero-point motion prevents it. Heat can make such a structure stable, which harmonic phonons can't show.", "The sums over the modes don't count as values, since they need every mode to be real. With every imaginary mode taken as a real one of the same size, the sums over the zone give a mean frequency of 459 cm⁻¹, a zero-point energy of 85.3 meV per atom, and at 298 K an entropy of 17.2 and a heat capacity of 16.8 J/(K·mol of atoms). The lowest gap in the spectrum runs from 460 to 469 cm⁻¹."]}, "run_times": {"this_property": ["Our DFT code, r²SCAN single point (30 atoms, 32 k-points): 16 s on 4 vCPUs (AMD EPYC).", "Our DFT code, r²SCAN single point, 121 runs: from 8 s (30 atoms, 32 k-points) to 30 s (60 atoms, 16 k-points) on 16 vCPUs, summing to 34 min.", "Our DFT code, r²SCAN DFPT permittivity and Born charges with their ground state (30 atoms, 32 k-points, further k-points of its own for the field's response): 21 s on 16 vCPUs (AMD EPYC).", "phonopy, phonon spectrum and thermal properties from given force constants (30 atoms): 22 s on 4 vCPUs (Intel Xeon).", "phonopy, phonon density of states from given force constants (30 atoms): 6 s on 4 vCPUs (Intel Xeon).", "phonopy, phonon dispersion from given force constants (30 atoms): 2 s on 4 vCPUs (Intel Xeon).", "Together these used 9.1 vCPU-hours."]}}